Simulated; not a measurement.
{"formula": "Mo3Pt", "space_group": "Pm-3n", "property": "electric field gradients and quadrupole couplings", "method": {"name": "r²SCAN", "program": "dft", "known_error": "In our tests on 74 crystals, 83 quadrupole couplings of various elements lay typically 10% from the measured ones, and within 25% four times in five, though small ones can be far off."}, "notes": ["The gradients are for atoms at rest. Vzz is the tensor's principal value of largest size. A coupling is the size of eQVzz/h, for the isotope's tabulated quadrupole moment Q (Stone, IAEA, INDC(NDS)-0833, 2021).", "Spin–orbit coupling is left out, which can move the gradients at and beside Pt. In our tests it moved some heavy elements' by next to nothing, and Bi's in Bi₂Se₃ by over half."], "caution": "The crystal's structure or ground state is in some doubt; see the notes after the results.", "structure": {"cell": {"a": 4.985}, "sites": [["Mo", "6c", 0.25, 0, 0.5], ["Pt", "2a", 0, 0, 0]], "relaxed_in": "r²SCAN", "starting_structure": "a calculated one from the Materials Project"}, "values": {"sites": {"Mo": {"Vzz_1e21_V_per_m2": 4.77, "asymmetry": 0.0, "Vzz_axis": "along ⟨100⟩ (towards a neighbouring Mo)", "isotope": "95Mo", "quadrupole_coupling_size_MHz": 2.54, "highest_NQR_line_MHz": 0.761}, "Pt": {"Vzz_1e21_V_per_m2": 0.0}}}, "ground_state": {"method": "r²SCAN", "program": "dft", "energy_above_hull_meV_per_atom": 70, "magnetic_order": "none"}, "notes_on_the_results": {"notes": ["By Löwdin's projections, Mo's d orbitals hold 5.28 electrons, and dxy + dx²−y² − (dxz + dyz)/2 − dz² is −0.11, with z along the axis of Vzz. These counts move charge from anions to cations, so they compare only between sites with like neighbours, and to about 0.03 electron. A positive imbalance makes Vzz more positive, but uneven p orbitals, which aren't counted, often outweigh it.", "The remaining notes are on the crystal's structure and ground state.", "Learned potentials relaxed some other structures of this formula and put them higher, and DFT didn't calculate them, so one may still be lower."]}, "run_times": {"this_property": ["r²SCAN single point with electric field gradients, 2 runs (8 atoms): 20 s (1,458 k-points) and 23 s (3,456 k-points) on 4 vCPUs (Intel Xeon).", "r²SCAN single point (8 atoms, 686 k-points): 10 s on 4 vCPUs (Intel Xeon).", "Together these used 3.5 vCPU-minutes."]}}